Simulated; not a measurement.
{"property": "core-level binding energies and their shifts (XPS)", "surface": "β-Si₃N₄(0001) with 6.0 F and 6.0 NH per nm²", "species": "Hf(OMe)4 (tetramethoxohafnium), after a reaction on the surface. It has become C4H12FHfO4 (with F from the slab, bonded to the surface's Si). Within the slab 1 Si–F bond opened.", "structure_from": "r²SCAN+rVV10 in our DFT code relaxed it, after a search with a learned potential. That search was for the whole adsorbate and met this product on the way, so other products may lie lower, and the barrier to it wasn't calculated. In that functional it lies at -0.97 eV from the clean slab and the free adsorbate.", "series": ["Core levels of the products of the adsorption of compounds of Hf on β-Si₃N₄(0001) with 6.0 F and 6.0 NH per nm², changing the ligands"], "slab": "The slab was cut from the bulk crystal, with five atomic planes. Its lowest layers are held at the bulk's places, and their cut bonds are capped with H. Its top was annealed with the learned potential PET-MAD-S 1.6, and r²SCAN+rVV10 then chose among several forms. Here its cell has 45 Si, 60 N, 39 H, 9 F, Hf, 4 C and 4 O in all, on 1.50 nm², which makes 0.67 of the added species per nm². The crystal's own narrow channels run straight through the slab, to its held back. Its lowest empty level lies at its back.", "definition": "A binding energy is the energy that takes one electron out of that atom's core shell, with the other electrons relaxed and the nuclei held, as in the main line of an X-ray photoelectron spectrum (XPS). It counts from the clean face's vacuum level, with the substrate's own lines held where they are on the clean face, as spectra are aligned in practice. A measured spectrum counts from the sample's Fermi level, and so lies several eV lower, so it's the distances between the lines here, the substrate's included, that compare with one. A shift is this line less the other, so that a positive one is a higher binding energy. Its initial-state part is the change in the depth of the shell's Kohn–Sham level without a hole, and its final-state part is the rest, which is negative where the hole is better screened. Satellites, multiplets and vibrations are left out.", "method": "Plane-wave PAW DFT in VASP 6.6.1, in r²SCAN, HSE06 and PBEsol, all on that one structure, with a cutoff of 450 eV, real-space projectors, Gaussian smearing of 0.05 eV, the Γ point, and the Coulomb kernel cut off across the vacuum. The PAW files are Si_GW, N_GW, H, F, Hf_sv_GW, C and O. Each energy is the difference of two self-consistent total energies, with and without the hole (ΔSCF). The hole is spherical and has no spin, and the rest of the core is frozen. The runs have no spin. The electron leaves the slab. Our own classical correction turns the thin slab, with a hole in every cell, into a thick solid with one hole. It treats the hole as a charge in a layered dielectric (after Komsa and Pasquarello, Phys. Rev. Lett. 110, 095505, 2013), whose permittivity is the slab's own answer to a field in r²SCAN. With a hole the bands' fillings are held, with few or no empty bands, so VASP's warnings of too few bands and of their order are expected. The energy is minimised until a step gains under 3 meV, or for at most 16 steps (twice, if those still gain over 30), in PBEsol from the ground state's orbitals, and then in each other functional from the last one's. That aims at the state which grows out of the ground state, though where the hole pulls an empty level down, electrons can drift into it. Charges are Bader's, from critic2, and count the hole's own. They're only a rough guide to a shift, since a hole makes its atom's basin swell, and the border between two atoms of one element moves easily. So a species' gain of Bader electrons overstates what the hole draws from the slab, most of all where its atom is bonded to the surface. A bond here is a distance within about 0.4 Å of the sum of two covalent radii.", "scale": "The calculation gives only differences, so each functional is made to match one measured line of each element, which no shift depends on: Hf 4f7/2 at 14.2 eV from the Fermi level in hafnium (as given by the X-Ray Data Booklet), with HSE06 made to match r²SCAN on HfCl4 gas instead; O 1s at 539.9 eV in H2O gas (as given by Ozaki et al., 2016); C 1s at 290.84 eV in CH4 gas (as given by Wang and Chong, 2025); Si 2p3/2 at 107.1 eV in SiH4 gas (our estimate from the 107.3 eV that Ozaki et al., 2016 give for Si 2p, which we take for the doublet's centre); F 1s at 694.31 eV in HF gas (as given by Beach, 1985); N 1s at 405.52 eV in NH3 gas (as given by Jana and Herbert, 2023). ", "known_errors": "Our lab check was on OH, water and small molecules on oxides, half of them on TiO₂. r²SCAN missed 14 measured shifts between two lines of one element in one sample by 0.30 eV on average, or 11% of their mean size (HSE06 by 0.31 eV and PBEsol by 0.29 eV), and by 1.1 at most, and had the right sign in 14 of the 14 of 0.2 eV or more. It missed 4 distances between lines of unlike elements by 0.34 eV on average, or 0.16% (HSE06 by 0.26 eV and PBEsol by 0.53 eV), and by 0.5 at most. That met our own marks. It had no case like this one, with such a species on this sort of substrate, so these values' errors may be larger. A transition metal's own line in a compound is less sure: r²SCAN missed 6 measured shifts of Ti, Cr, Fe and Co between gases by 0.45 eV on average, or 18% (HSE06 by 0.30 eV). The scale of Hf is set in a metallic crystal, and carries over to other materials less well. On such scales r²SCAN's binding energies of gases were off from measurements by -0.1 to +0.1 eV for Sn, -1.2 to -0.3 eV for Ti, -1.1 to -0.3 eV for Cr, +0.3 to +0.4 eV for Fe and +0.2 to +0.9 eV for Co (at most 0.3%), and no other element was tested. A distance between such a line and another element's has that error too, and shifts between like compounds should be surer. On the molecules by which we chose the PAW files, r²SCAN's shifts differed on average from those of all-electron PySCF, whose whole core relaxes, by 0.04 eV for Hf (2%; 3 molecules; 0.25 eV in the final-state part alone), 0.03 eV for O (2%; 8 molecules; 0.05 eV in the final-state part alone), 0.05 eV for C (1%; 10 molecules; 0.03 eV in the final-state part alone), 0.18 eV for Si (7%; 6 molecules; 0.11 eV in the final-state part alone), 0.03 eV for F (3%; 8 molecules; 0.01 eV in the final-state part alone) and 0.04 eV for N (1%; 8 molecules; 0.02 eV in the final-state part alone). In tests on a few insulators and semiconductors, a line moved by 0.03 eV on average and 0.16 at most with the holes twice as far apart, at the same coverage (21 holes, in PBEsol); by 0.03 eV on average and 0.10 at most with a thicker slab (9 holes, in PBEsol); by 0.01 eV on average and 0.08 at most with a finer k-mesh (15 holes, in PBEsol); by 0.03 eV on average and 0.13 at most with a cutoff of 600 eV and exact projectors (9 holes, in r²SCAN). Between our thin slabs of one compound, the distance of the substrate's own lines from each other varies by up to about 0.4 eV (0.7 in SrTiO₃). No shift of a surface species from a free molecule was checked against measurements, and such a one also has the error of the face's vacuum level. The lines are for this coverage, and include the field of the species in the other cells. In three PBEsol tests outside metals, a quarter of the coverage moved a line by 0.14 to 0.37 eV, or 14 to 27% of the species' change to the vacuum level. A line also depends on its structure: bonds 0.02 Å shorter moved one molecule's Hf 4f by 0.22 eV.", "substrate": {"about": "Its own lines are of a hole on one atom near the clean slab's middle, which is only 4 Å under its outermost atoms, moved by their initial-state shifts to the mean of that element's atoms there.", "binding_energy_eV": {"Si 2p3/2": {"r²SCAN": 106.79, "HSE06": 106.86, "PBEsol": 106.63}, "N 1s": {"r²SCAN": 402.71, "HSE06": 402.8, "PBEsol": 402.81}}, "standard_deviation_of_those_atoms'_levels_in_r²SCAN_eV": {"Si": 0.01, "N": 0.11}, "electronic_permittivity_in_the_slab's_middle_in_r²SCAN": 4.0, "change_of_the_vacuum_level_from_the_clean_face's_in_r²SCAN_eV": -0.04}, "lines": [{"line": "Hf 4f7/2", "atom": "Hf1", "which_is": "Hf in C4H12HfO4, bonded to 4 O, and to F of the surface", "atoms_like_it_with_itself": 1, "bond_lengths_ang": {"O": [1.91, 1.92, 1.94, 2.37], "surface F": [2.0]}, "height_over_the_clean_face's_outermost_heavy_atom_ang": 2.0, "binding_energy_eV": {"r²SCAN": 21.41, "HSE06": 21.45, "PBEsol": 21.05}, "shifts": [{"from": "free Hf(OMe)4's Hf bonded to 4 O", "eV": {"r²SCAN": -0.12, "HSE06": -0.1, "PBEsol": -0.15}, "initial-state_part_in_r²SCAN_eV": 0.68, "final-state_part_in_r²SCAN_eV": -0.8}], "in_r²SCAN": {"bader_charge_without_and_with_the_hole_e": [2.59, 2.75], "species'_gain_of_bader_electrons_with_the_hole": 0.17, "correction_for_the_hole's_images_already_included_eV": 2.45}}, {"line": "O 1s", "atom": "O2", "which_is": "O in C4H12HfO4, bonded to C and Hf, and to Si of the surface", "atoms_like_it_with_itself": 1, "bond_lengths_ang": {"C": [1.45], "Hf": [2.37], "surface Si": [1.67]}, "height_over_the_clean_face's_outermost_heavy_atom_ang": 0.2, "binding_energy_eV": {"r²SCAN": 538.26, "HSE06": 538.27, "PBEsol": 538.26}, "shifts": [{"from": "free Hf(OMe)4's O bonded to C and Hf", "eV": {"r²SCAN": 1.37, "HSE06": 1.39, "PBEsol": 1.25}, "initial-state_part_in_r²SCAN_eV": 2.26, "final-state_part_in_r²SCAN_eV": -0.89}], "in_r²SCAN": {"bader_charge_without_and_with_the_hole_e": [-1.39, -0.81], "species'_gain_of_bader_electrons_with_the_hole": 0.17, "correction_for_the_hole's_images_already_included_eV": 2.19}}, {"line": "C 1s", "atom": "C3", "which_is": "C in C4H12HfO4, bonded to 3 H and O", "atoms_like_it_with_itself": 3, "bond_lengths_ang": {"H": [1.1, 1.1, 1.1], "O": [1.39]}, "height_over_the_clean_face's_outermost_heavy_atom_ang": 2.9, "binding_energy_eV": {"r²SCAN": 291.37, "HSE06": 291.39, "PBEsol": 291.3}, "shifts": [{"from": "free Hf(OMe)4's C bonded to 3 H and O", "eV": {"r²SCAN": -0.61, "HSE06": -0.62, "PBEsol": -0.63}, "initial-state_part_in_r²SCAN_eV": 0.23, "final-state_part_in_r²SCAN_eV": -0.84}], "in_r²SCAN": {"bader_charge_without_and_with_the_hole_e": [0.6, -0.5], "species'_gain_of_bader_electrons_with_the_hole": 0.09, "range_of_the_like_atoms'_initial-state_shifts_from_this_one_eV": [-0.19, 0.08], "correction_for_the_hole's_images_already_included_eV": 2.53}}, {"line": "C 1s", "atom": "C4", "which_is": "C in C4H12HfO4, bonded to 3 H and O", "atoms_like_it_with_itself": 1, "bond_lengths_ang": {"H": [1.08, 1.09, 1.1], "O": [1.45]}, "height_over_the_clean_face's_outermost_heavy_atom_ang": 0.8, "binding_energy_eV": {"r²SCAN": 291.94, "HSE06": 292.0, "PBEsol": 291.78}, "shifts": [{"from": "free Hf(OMe)4's C bonded to 3 H and O", "eV": {"r²SCAN": -0.04, "HSE06": -0.01, "PBEsol": -0.16}, "initial-state_part_in_r²SCAN_eV": 1.24, "final-state_part_in_r²SCAN_eV": -1.28}], "in_r²SCAN": {"bader_charge_without_and_with_the_hole_e": [0.4, -0.61], "species'_gain_of_bader_electrons_with_the_hole": 0.13, "correction_for_the_hole's_images_already_included_eV": 2.24}}, {"line": "O 1s", "atom": "O5", "which_is": "O in C4H12HfO4, bonded to C and Hf", "atoms_like_it_with_itself": 2, "bond_lengths_ang": {"C": [1.39], "Hf": [1.94]}, "height_over_the_clean_face's_outermost_heavy_atom_ang": 2.8, "binding_energy_eV": {"r²SCAN": 536.2, "HSE06": 536.17, "PBEsol": 536.3}, "shifts": [{"from": "free Hf(OMe)4's O bonded to C and Hf", "eV": {"r²SCAN": -0.69, "HSE06": -0.71, "PBEsol": -0.71}, "initial-state_part_in_r²SCAN_eV": 0.09, "final-state_part_in_r²SCAN_eV": -0.78}], "in_r²SCAN": {"bader_charge_without_and_with_the_hole_e": [-1.23, -0.7], "species'_gain_of_bader_electrons_with_the_hole": 0.11, "range_of_the_like_atoms'_initial-state_shifts_from_this_one_eV": [0.0, 0.08], "correction_for_the_hole's_images_already_included_eV": 2.5}}, {"line": "O 1s", "atom": "O6", "which_is": "O in C4H12HfO4, bonded to C and Hf", "atoms_like_it_with_itself": 1, "bond_lengths_ang": {"C": [1.4], "Hf": [1.91]}, "hydrogen_bonds": ["accepted from N, 2.11 Å from the H"], "height_over_the_clean_face's_outermost_heavy_atom_ang": 1.6, "binding_energy_eV": {"r²SCAN": 536.55, "HSE06": 536.51, "PBEsol": 536.65}, "shifts": [{"from": "free Hf(OMe)4's O bonded to C and Hf", "eV": {"r²SCAN": -0.34, "HSE06": -0.36, "PBEsol": -0.35}, "initial-state_part_in_r²SCAN_eV": 0.61, "final-state_part_in_r²SCAN_eV": -0.95}], "in_r²SCAN": {"bader_charge_without_and_with_the_hole_e": [-1.22, -0.7], "species'_gain_of_bader_electrons_with_the_hole": 0.1, "correction_for_the_hole's_images_already_included_eV": 2.41}}, {"line": "Si 2p3/2", "atom": "Si7", "which_is": "surface Si bonded to 3 N, and to O of the species", "atoms_like_it_with_itself": 1, "bond_lengths_ang": {"N": [1.7, 1.72, 1.73], "species O": [1.67]}, "height_over_the_clean_face's_outermost_heavy_atom_ang": -1.2, "binding_energy_eV": {"r²SCAN": 107.28, "HSE06": 107.36, "PBEsol": 107.08}, "shifts": [{"from": "the substrate's own line", "eV": {"r²SCAN": 0.49, "HSE06": 0.5, "PBEsol": 0.46}, "initial-state_part_in_r²SCAN_eV": 0.26, "final-state_part_in_r²SCAN_eV": 0.23}], "in_r²SCAN": {"bader_charge_without_and_with_the_hole_e": [3.12, 3.16], "correction_for_the_hole's_images_already_included_eV": 2.02}}, {"line": "F 1s", "atom": "F8", "which_is": "surface F bonded to Hf of the species", "atoms_like_it_with_itself": 1, "bond_lengths_ang": {"species Hf": [2.0]}, "hydrogen_bonds": ["accepted from N, 1.84 Å from the H"], "height_over_the_clean_face's_outermost_heavy_atom_ang": 0.6, "binding_energy_eV": {"r²SCAN": 689.35, "HSE06": 689.29, "PBEsol": 689.35}, "in_r²SCAN": {"bader_charge_without_and_with_the_hole_e": [-0.76, 0.0], "correction_for_the_hole's_images_already_included_eV": 2.28}}], "agreement_of_the_functionals": {"shifts_whose_sign_they_agree_on": 6, "shifts_whose_sign_they_disagree_on": 0, "other_shifts_within_0.1_eV_of_zero_in_one_or_more": 1, "their_mean_span": "0.06 eV, or 12% of the shifts' mean size"}, "clean_face's_top_atoms'_binding_energies_in_r²SCAN_eV": ["F bonded to Si, 0.0 Å deep: 691.83", "Si bonded to F and 3 N, 1.3 Å deep: 107.45", "Si bonded to 4 N, 2.7 Å deep: 106.91"], "structure": {"about": "In Å, with z along the outward normal. The atoms with lines are numbered, and the rest of the species and the slab's nearest atoms follow.", "cell_ang": [[13.158, 0.0, 0.0], [-6.579, 11.395, 0.0], [0.0, 0.0, 23.0]], "atoms": ["Hf1 0.00 0.00 0.00", "O2 0.74 -1.43 -1.74", "C3 -0.37 -3.10 0.93", "C4 2.00 -1.87 -1.16", "O5 -0.19 -1.73 0.86", "O6 -1.79 0.59 -0.31", "Si7 0.21 -2.09 -3.18", "F8 0.96 1.17 -1.32", "C -3.04 1.12 0.02", "H -3.65 0.37 0.54", "H -2.93 2.00 0.67", "H -3.57 1.42 -0.88", "H -0.29 -3.57 -0.06", "H 0.36 -3.56 1.60", "H -1.37 -3.34 1.31", "C 1.40 2.20 1.71", "O 0.75 0.98 1.47", "H 2.25 2.04 2.38", "H 0.72 2.91 2.19", "H 1.77 2.64 0.78", "H 1.81 -2.69 -0.48", "H 2.70 -2.17 -1.94", "H 2.45 -1.03 -0.63", "N 0.90 -3.64 -3.27", "N -1.49 -2.28 -3.05", "N 0.70 -1.28 -4.63", "H 2.27 0.57 -2.46", "H -1.39 0.89 -2.36", "H 0.88 -4.20 -2.43", "H 0.88 3.40 -2.41", "F -1.63 -4.69 -1.95", "F 4.93 -0.87 -1.95", "F 3.08 -4.78 -1.95", "N 2.74 0.12 -3.25", "F -1.65 2.93 -1.95", "F -3.54 -1.01 -1.98", "F -5.90 2.57 -1.95", "F 3.13 2.89 -1.92", "N 4.99 -3.34 -3.25", "Si 0.23 -2.09 -6.10", "Si -2.13 -3.87 -3.22", "N -1.60 0.46 -3.26", "H 5.49 -3.10 -2.40", "Si -2.55 -0.94 -3.23", "Si 4.43 -0.05 -3.22", "Si 1.73 0.12 -4.63", "Si 1.39 -4.52 -4.65"]}, "run_times": ["the ground state of a slab in VASP, in PBEsol and then r²SCAN and then HSE06, with its answer to a field (162 atoms): 2,503 s on 16 vCPUs (AMD EPYC).", "a core hole of a slab in VASP, in PBEsol and then r²SCAN and then HSE06, 8 runs (162 atoms): 995 to 1,732 s each on 16 vCPUs (AMD EPYC, Intel Xeon)."]}